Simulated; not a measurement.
{"formula": "Mn5Se8", "space_group": "F-43m", "property": "magnetocrystalline anisotropy and orbital moments", "method": {"name": "r²SCAN with spin–orbit coupling, by second variation with a local stand-in for r²SCAN's exchange–correlation kernel in the spins' response", "program": "dft", "known_error": "We haven't tested its orbital moments against measurements."}, "notes": ["Orbital moments are means over a site's atoms, within atomic spheres, in second variation, and positive where parallel to the atom's spin.", "The finest k-mesh has 125 points, with 161 empty bands and a smearing of 0.1 eV.", "An element's sites are numbered as they come in the structure.", "The remaining notes are on the crystal's structure and ground state.", "Without a U, r²SCAN can turn an insulating sulfide or selenide with moments into a metal, as r²SCAN did GaV₄S₈ in our tests, though most such metals had no gap in HSE06 either.", "r²SCAN can give a metal moments that are too large, or that the real one lacks, and can choose the wrong order.", "r²SCAN's large moments on Mn made several metals' volumes over 5% too large in our tests."], "caution": "The crystal's structure or ground state is in some doubt; see the notes after the results.", "values": {"anisotropy_constant_MJ_per_m3": null, "spin_magnetisation_T": 0.76, "orbital_moments_μB": {"spins along a": {"Mn1": 0.014, "Mn2": 0.02, "Se1": 0.012, "Se2": 0.016}}}, "structure": {"cell": {"a": 10.512}, "sites": [["Mn", "4a", 0, 0, 0], ["Mn", "16e", 0.3816, 0.3816, 0.3816], ["Se", "16e", 0.1355, 0.1355, 0.1355], ["Se", "16e", 0.6199, 0.6199, 0.6199]], "relaxed_in": "r²SCAN", "starting_structure": "a calculated one from the Alexandria database"}, "ground_state": {"method": "r²SCAN", "program": "dft", "energy_above_hull_meV_per_atom": 23, "magnetic_order": "ferromagnetic"}, "notes_on_the_results": {"notes": ["Spin–orbit coupling is added to the collinear state by second variation. In r²SCAN the spin moments within atomic spheres are Mn1 4.12, Mn2 3.73, Se1 −0.11, Se2 −0.17 μB.", "The crystal and its order are cubic, so to second order in the coupling no direction is favoured. The fourth-order constant that is left isn't calculated. In a metal it is usually some hundredths of a MJ/m³, but can be much more where an atom has a large orbital moment.", "The remaining notes are on the crystal's structure and ground state.", "The Mn ions lie on a symmetry axis and, by a rough count from the net moment, may have their d level partly filled, and no run started from a Jahn–Teller distortion that alternates from ion to ion. So r²SCAN could have missed a gap that needs such a distortion, or an order of the orbitals or charges."]}, "run_times": {"this_property": ["r²SCAN single point with force-theorem magnetic anisotropy (13 atoms, 5×5×5 k-mesh, spin-polarised): 3.4 min on 4 vCPUs (Intel Xeon)."]}}